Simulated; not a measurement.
{"formula": "NpBrCl2", "space_group": "Cc", "property": "band gap", "method": {"name": "HSE06, without phonons or spin–orbit coupling", "program": "dft", "known_error": "We have no test on such magnets, and in our tests on four magnetic dioxides of actinides HSE06 missed the measured gap by 0.3 eV on average."}, "notes": ["The least direct gap is taken within one spin.", "Spin–orbit coupling, which is left out, splits a partly filled f shell, and may change this gap markedly.", "Coordinates of k are in the reciprocal axes of the conventional cell.", "The remaining notes are on the crystal's structure and ground state.", "A partly filled 5f shell has several states in r²SCAN, and a calculation can end in one that is up to 0.1 eV per atom above the lowest, with another gap and another ranking of the magnetic orders.", "The ground state's moments on neptunium are the spins alone, without the orbital moments that spin–orbit coupling brings. The real moments on neptunium, and their order, may be quite different, or they may vanish.", "r²SCAN puts the filled 5f levels of neptunium too high and the empty ones too low, so the real gap may be much wider than r²SCAN's, as it was by 1.5 to 2 eV in our tests of three dioxides.", "r²SCAN+rVV10 can choose the wrong magnetic order, or give one to a crystal that really has none."], "caution": "The crystal's structure or ground state is in some doubt; see the notes after the results.", "structure": {"cell": {"a": 6.547, "b": 11.716, "c": 7.306, "beta": 109.88}, "sites": [["Np", "4a", 0, 0.0917, 0], ["Br", "4a", 0.2655, 0.0838, 0.7531], ["Cl", "4a", 0.2644, 0.2461, 0.2493], ["Cl", "4a", 0.2681, 0.426, 0.7478]], "relaxed_in": "r²SCAN+rVV10", "starting_structure": "a calculated one from the Alexandria database"}, "values": {"band_gap_eV": 3.13, "gap_type": "indirect", "valence_top_at": "Γ", "conduction_bottom_at": "zone-boundary point k = (0.5, 0.5, −0.5)", "least_direct_gap_eV": 3.29, "least_direct_gap_at": "zone-boundary point k = (0.5, 0.5, −0.5)", "band_gap_with_spin_orbit_eV": null}, "ground_state": {"method": "r²SCAN+rVV10", "program": "dft", "energy_above_hull_meV_per_atom": 125, "band_gap_eV": 1.58, "band_gap_with_spin_orbit_eV": 1.5, "magnetic_order": "ferromagnetic", "kind_of_order_is_decided_in_this_method": false}, "notes_on_the_results": {"notes": ["Both edges belong to the majority spin.", "HSE06 with spin–orbit coupling isn't set up here for magnets. The change that the coupling makes in r²SCAN+rVV10 would leave a gap of 3.05 eV, but what it does to this partly filled shell there needn't hold in HSE06.", "The remaining notes are on the crystal's structure and ground state.", "The magnetic order is undecided, since the lowest states are too close to rank with confidence.", "The gap depends on the order: in r²SCAN+rVV10 and on the same k-points, another state, with opposed spins and no net moment, has a gap that is 0.21 eV wider."]}, "run_times": {"this_property": ["HSE06 single point with band energies, 2 runs (8 atoms, 30 k-points, bands at 4 k-points, spin-polarised): 4.8 to 5.6 min each on 16 vCPUs (Intel Xeon).", "PBEsol+U single point, 2 runs (8 atoms, 12 k-points, spin-polarised): 21 s to 3.0 min each on 4 vCPUs (Intel Xeon).", "PBEsol+U search for the lowest filling of the orbitals (8 atoms, 12 k-points, spin-polarised, light settings): 2.4 min on 4 vCPUs (Intel Xeon).", "Together these used 3.2 vCPU-hours."]}}